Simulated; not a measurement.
{"formula": "CsSn2(AsO4)3", "space_group": "R-3c", "property": "refractive index and optical absorption", "method": {"name": "r²SCAN by independent particles, moved to HSE06's gap, without excitons, local fields, phonons or spin–orbit coupling", "program": "dft", "known_error": "In our tests on 54 crystals with direct gaps over 1.2 eV, it missed the refractive index measured below the gap by 3% on average, while Abbe numbers were about a quarter too high, and absorption near the edge was often only half the measured."}, "notes": ["The remaining notes are on the crystal's structure and ground state.", "The gap in r²SCAN is typically 20 to 30% too narrow, by our tests."], "structure": {"cell": {"a": 8.7, "c": 25.483}, "sites": [["Cs", "6b", 0, 0, 0], ["Sn", "12c", 0, 0, 0.153], ["As", "18e", 0.2766, 0, 0.25], ["O", "36f", 0.0355, 0.1967, 0.8974], ["O", "36f", 0.0856, 0.2199, 0.1991]], "relaxed_in": "r²SCAN", "starting_structure": "a calculated one from the Materials Cloud three-dimensional crystals database, as copied in the data set Massive Atomic Diversity"}, "values": {"refractive_index_at_long_wavelengths": 1.72, "electronic_permittivity": 2.94, "refractive_index_at_589_nm": 1.74, "refractive_index_at_589_nm_by_polarisation": {"across c": 1.73, "along c": 1.76}, "birefringence_at_long_wavelengths": 0.026, "birefringence_at_589_nm": 0.028, "abbe_number": 43, "onset_of_direct_absorption_at_1_per_μm_eV": 4.91, "onset_above_band_gap_eV": 0.67, "onset_of_direct_absorption_at_10_per_μm_eV": 5.72, "direct_absorption_at_589_nm_per_μm": 0, "efficiency_of_an_ideal_solar_cell_0.5_μm_thick_by_direct_absorption_percent": 0.0}, "ground_state": {"method": "r²SCAN", "program": "dft", "energy_above_hull_meV_per_atom": 0, "magnetic_order": "none"}, "notes_on_the_results": {"notes": ["Every transition is moved up by 1.16 eV, which makes the least direct gap 4.25 eV, as in HSE06. That is also its band gap.", "The transition across r²SCAN's least direct gap, at Γ, is forbidden or nearly so: its Kane energy 2|p|²/m is under 0.01 eV. The first transition at that point whose mean Kane energy is 1 eV or more lies 0.87 eV higher.", "Direct absorption that is under 1 per μm, but can still matter in a thick piece, begins at the least direct gap of 4.25 eV.", "Some polarisation reaches 1 per μm at 4.78 eV, and at 4.98 eV all of them do, a spread of 0.20 eV. By axis, it is first reached at 4.98 eV across c and 4.78 eV along c.", "Up to 11 eV, the mean ε₂, smoothed by 0.1 eV, has peaks of 1.9 at 6.8 eV and 1.7 at 8.5 eV.", "The onsets share the error of HSE06's gap. In our tests on crystals other than halides to which it gave 4 to 6 eV, HSE06 missed 14 measured band gaps by 0.4 eV on average, nearly always too narrow, and 28 edges of absorption by as much, either way."]}, "run_times": {"this_property": ["HSE06 single point with band energies (36 atoms, 16 k-points, bands at 2 k-points): 32 s on 16 vCPUs (AMD EPYC).", "r²SCAN single point with independent-particle optics (36 atoms, 50 k-points, 269 bands, k·p interpolation between the k-points): 2.5 min on 4 vCPUs (AMD EPYC).", "r²SCAN single point with independent-particle optics (36 atoms, 50 k-points, 1 k-point for the optics, 59 empty bands): 18 s on 16 vCPUs (AMD EPYC).", "Together these used 23 vCPU-minutes."]}}